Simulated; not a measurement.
{"formula": "MgPd4Zn5", "space_group": "P4/mmm", "property": "optical response and colour of a metal", "method": {"name": "r²SCAN", "program": "dft", "known_error": "In our tests on 21 metals, its reflectance near 633 nm missed the measured one by 4 percentage points in the median, but by 19 to 28 in copper, TiN and AuAl₂, and in an earlier test by 38 in VN."}, "notes": ["The spectrum is that of independent particles, without local fields or spin–orbit coupling. The free electrons' damping isn't calculated, but taken as 0.1 eV. The transitions between bands are smeared by 0.1 eV, and their lifetimes, which would smooth peaks and dips, are left out.", "A reflectance is a flat surface's at normal incidence, and the colour is that of its mirror reflection in daylight. They and ε are means over polarisations. The film is free-standing and has that mean ε, and the sunlight is AM1.5G. The sphere is far smaller than the wavelength, and a value for a range is a mean over photon energy.", "The lowest plasmon is taken as the first energy at which ε₁ rises through zero with an ε₂ under 2, or under 5 if that zero is sharp. The strongest peak of energy loss can lie far higher. Over 8 eV ε₁ often grazes zero, so the plasmon can be many eV wide, and another zero could have counted. Its energy hasn't been tested against measurement."], "values": {"unscreened_plasma_energy_of_free_electrons_eV": 5.99, "least_unscreened_plasma_energy_over_polarisations_eV": 5.07, "polarisation_of_plasmon_and_onset": "across c", "lowest_plasmon_eV": 11.9, "interband_onset_eV": null, "reflectance_percent": {"450 nm": 53, "550 nm": 68, "633 nm": 73, "650 nm": 75}, "permittivity_at_633_nm": {"ε1": -14, "ε2": 12}, "interband_ε2": {"0.5 eV": 69, "0.75 eV": 41, "1 eV": 44, "1.25 eV": 30, "1.5 eV": 19, "2 eV": 11, "3 eV": 7.1, "5 eV": 6.2}, "plasmonic_quality_−ε1/ε2_at_633_nm": 1.2, "colour_CIELAB": {"L*": 86, "a*": -1, "b*": 12, "C*": 12}, "sunlight_absorbed_by_an_opaque_piece_percent": 27, "daylight_through_a_10_nm_film_percent": 36, "width_of_hyperbolic_range_eV": 0.0, "absorption_of_a_small_sphere_in_water_um2_per_um3": {"400 to 700 nm": 27, "700 to 1350 nm": 2.9}, "mean_interband_ε2_from_800_to_2500_nm": 38}, "structure": {"cell": {"a": 3.1, "c": 15.077}, "sites": [["Mg", "1a", 0, 0, 0], ["Pd", "2g", 0, 0, 0.2074], ["Pd", "2g", 0, 0, 0.4031], ["Zn", "1d", 0.5, 0.5, 0.5], ["Zn", "2h", 0.5, 0.5, 0.1144], ["Zn", "2h", 0.5, 0.5, 0.3054]], "relaxed_in": "r²SCAN", "starting_structure": "a calculated one from the Alexandria database"}, "ground_state": {"method": "r²SCAN", "program": "dft", "energy_above_hull_meV_per_atom": 55, "magnetic_order": "none"}, "notes_on_the_results": {"notes": ["The free electrons' plasma energy is 5.99 eV (6.4 across c and 5.1 along c). The plasmon is given for light polarised across c, where the crystal conducts best. That polarisation's ε₁ first rises through zero at 3.76 eV, but with an ε₂ of 6.0 that is too damped to count as a plasmon. The lowest zero that is sharp, or has little loss, is the plasmon at 11.90 eV.", "For light polarised across c, the ε₂ of the transitions between bands is already over 1 at 0.3 eV, the lowest energy that is looked at, so no onset is given. A clear window, in which it stays under 1 just above the plasmon, is looked for only where the plasmon lies under 5 eV.", "At 633 nm, depending on the polarisation, it reflects 72% across c and 75% along c, a contrast of 3 points.", "The absorption of a small sphere of it in water has no strong, clear peak between 0.5 and 5 eV, but rises to 82 μm² per μm³ by 5 eV. The sphere's plasmon needs ε₁ near −3.5 and a small ε₂.", "From 3.76 eV to 4.39 eV, ε₁ is negative for one polarisation and positive for another, and that is the widest of several such stretches. But to count as hyperbolic it has to be larger in size than ε₂ in both, and no such range is 0.05 eV wide. Within that stretch it comes nearest at 4.20 eV, where ε is 0.53 + 7.1i across c and −2.0 + 6.7i along c."]}, "run_times": {"this_property": ["r²SCAN single point with independent-particle optics (10 atoms, 392 k-points, 140 bands, k·p interpolation between the k-points): 2.1 min on 4 vCPUs (AMD EPYC)."]}}